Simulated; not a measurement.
{"formula": "EuCu4Al8", "space_group": "I4/mmm", "property": "magnetic ordering temperature, exchange couplings and magnons", "method": {"name": "r²SCAN+U (U = 5.4 eV on Eu) linear response, with a classical Monte Carlo", "program": "The DFT code and UppASD 6.0.2"}, "notes": ["These values belong to the calculated collinear order, which may well not be the real one, and another order would have others.", "The spins are turned slightly, with all the electrons free to relax, and the energy is mapped on E = −Σ J e·e over pairs of unit vectors, so a positive J favours parallel spins.", "The model leaves out anisotropy, which can hold a collinear order against a small gain.", "The Curie–Weiss temperature is much rougher than an ordering temperature, and can have the wrong sign where couplings compete.", "A coupling's neighbours are the number of such pairs that an atom of its first site has, on average.", "The remaining notes are on the crystal's structure and ground state.", "r²SCAN puts Eu's filled 4f levels too high, which narrows the gap of a compound of divalent Eu or closes it, and its volume can be 5% too small. It also binds trivalent Eu too weakly, by about 0.6 eV for each Eu atom beyond its usual error, in our test against measurement.", "r²SCAN can choose the wrong magnetic order in a metal."], "caution": "Some of these results are doubtful; see the notes after them.", "values": {"neel_temperature_K": null, "mean_field_temperature_K": null, "curie_weiss_temperature_K": -37, "model_keeps_the_order": false, "magnon_bandwidth_meV": null, "mean_spins_with_what_they_induce_μB": {"Eu": 7.05}, "chief_couplings": [{"pair": "Eu–Eu", "distance_Å": 5.11, "neighbours": 2, "spins": "parallel", "J_meV": 0.88}, {"pair": "Eu–Eu", "distance_Å": 6.72, "neighbours": 8, "spins": "opposed", "J_meV": -1.38}, {"pair": "Eu–Eu", "distance_Å": 9.87, "neighbours": 8, "spins": "opposed", "J_meV": 0.21}, {"pair": "Eu–Eu", "distance_Å": 10.17, "neighbours": 8, "spins": "parallel", "J_meV": 0.12}, {"pair": "Eu–Eu", "distance_Å": 10.22, "neighbours": 2, "spins": "parallel", "J_meV": -1.33}, {"pair": "Eu–Eu", "distance_Å": 13.48, "neighbours": 8, "spins": "parallel", "J_meV": 0.17}, {"pair": "Eu–Eu", "distance_Å": 17.59, "neighbours": 4, "spins": "parallel", "J_meV": -0.15}]}, "structure": {"cell": {"a": 8.793, "c": 5.109}, "sites": [["Eu", "2a", 0, 0, 0], ["Cu", "8f", 0.25, 0.25, 0.25], ["Al", "8i", 0.3482, 0, 0], ["Al", "8j", 0.2788, 0.5, 0]], "relaxed_in": "r²SCAN", "starting_structure": "a calculated one from the Materials Project"}, "ground_state": {"method": "r²SCAN", "program": "dft", "energy_above_hull_meV_per_atom": 0, "magnetic_order": "antiferromagnetic"}, "notes_on_the_results": {"notes": ["Europium's couplings are weak, so they can be sensitive to the PAW data, to the U, and to the orbitals on which that acts, which here are orthogonalised pseudo-atomic ones.", "In this calculation it is a metal.", "All of one atom's couplings add up to: Eu +8.88 meV. In such a sum each counts as positive where it favours this order. The model fades them out between 12 and 24 Å, and each sum is of the faded ones, though the chief couplings are given whole. In the model, parallel spins lie 9.3 meV per spin above this order, with the structure held.", "Cooled in UppASD, the model ends in a spiral or canted state, 1.3 meV per spin below this order. That gain is 22.2% of the cooled state's energy. In that state the Eu–Eu pairs at 10.22 Å that are parallel in this order have a mean cosine of −0.50, and the Eu–Eu pairs at 13.48 Å that are parallel in this order have a mean cosine of −0.50.", "In a classical Monte Carlo (UppASD) the cooled state orders at 30 K, against 44 K in mean field. Since that state isn't the collinear order that was calculated, neither of its temperatures is given as a value. Couplings from small turns may not hold so far from the calculated order, so they suggest only that turning some spins would lower it.", "The response is on a k-mesh of 250 points, with a smearing of 0.1 eV.", "A metal's distant couplings converge slowly. In our test on 142 metals of up to 16 atoms, by the force theorem, a k-mesh 1.5 times as fine, with the couplings faded out by 36 Å, changed the mean-field temperature by a median 1%. It changed those stiffnesses and magnon speeds that we would give as values by a median 3%, and one in ten by over 14%, and it reversed the order's stability against small turns in 9 of the metals."]}, "run_times": {"this_property": ["r²SCAN+U single point (26 atoms, 54 k-points, spin-polarised, light settings): 24 s on 4 vCPUs (AMD EPYC).", "r²SCAN+U single point with exchange couplings (26 atoms, 250 k-points, spin-polarised): 13 min on 16 vCPUs (Intel Xeon).", "UppASD, classical Heisenberg Monte Carlo temperature scan with the model's ground state (2 spins and 308 couplings per cell, supercells of some thousands of spins): 3.5 min on 2 vCPUs (AMD EPYC).", "Together these used 3.5 vCPU-hours."]}}